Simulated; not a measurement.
{"formula": "NaYP2O7", "space_group": "P2_1", "property": "lattice thermal conductivity", "of": {"temperature_K": 600}, "method": {"name": "the phonons' Boltzmann equation with three-phonon, four-phonon and isotope scattering, and wave-like tunnelling between branches, on forces from r²SCAN", "program": "The DFT code, phono3py 4.13 and FourPhonon 1.3, with our own scripts for the force constants", "known_error": "In our tests near 300 K, some in PBEsol, crystals that were too anharmonic for this method or had imaginary modes came out at 0.3 to 4 times the measured value."}, "notes": ["An element's sites are numbered in the order in which the structure lists them.", "Wavevectors q are in the reciprocal axes of the conventional cell.", "The remaining notes are on the crystal's structure and ground state.", "The gap in r²SCAN is typically 20 to 30% too narrow, by our tests."], "caution": "Some of these results are doubtful; see the notes after them.", "values": {"conductivity_W_per_m_K": null}, "structure": {"cell": {"a": 7.081, "b": 5.326, "c": 8.679, "beta": 110.75}, "sites": [["Na", "2a", 0.1647, 0, 0.0526], ["Y", "2a", 0.2069, 0.5043, 0.7518], ["P", "2a", 0.1262, 0.5266, 0.3141], ["P", "2a", 0.4498, 0.478, 0.1887], ["O", "2a", 0.0233, 0.7451, 0.2018], ["O", "2a", 0.035, 0.2798, 0.2326], ["O", "2a", 0.1264, 0.5599, 0.4865], ["O", "2a", 0.2872, 0.5614, 0.0288], ["O", "2a", 0.3581, 0.1304, 0.7675], ["O", "2a", 0.3599, 0.5322, 0.3321], ["O", "2a", 0.4888, 0.1965, 0.1903]], "relaxed_in": "r²SCAN", "starting_structure": "a measured one from the Crystallography Open Database"}, "ground_state": {"method": "r²SCAN", "program": "dft", "energy_above_hull_meV_per_atom": 21, "magnetic_order": "none"}, "notes_on_the_results": {"notes": ["The conductivity isn't settled, since the calculation gives its phonons a mean width of 12.5% of their frequencies, which is too wide for the method, whose limit is 8%. That width may be the method's error, since the crystal has stiff bonds, with phonons up to 1240 cm⁻¹, and where such bonds swing, as in a molecular ion, this method can overstate four-phonon scattering. Without four-phonon scattering, whose calculated rates are unsure once they are so high, the mean width would be 6.2%. The fitted force constants give no imaginary phonon.", "The solution itself came to 0.95 W/(m K), as a mean over directions. That and the figures below may be far off, and count as no values. In our tests, crystals that were too anharmonic mostly came out at 0.4 to 0.9 times their measured conductivities, but CuI at 4 times. The force constants were fitted to the forces in 142 randomly displaced supercells, with Born charges found by perturbation theory with r²SCAN.", "By direction, the solution came to 1.07 W/(m K) along a, 0.91 along b and 0.94 along c, and its principal values are 0.84, 0.91 and 1.09. The lowest lies 18° from the normal to a and b.", "The heat capacity is 2.58 MJ/(m³ K). In displacements as large as classical thermal motion's, the cubic forces are 19% of the harmonic ones. The strongest bonds set that figure, which says little of a loosely held atom. Over all the modes, most of which carry little heat, the phonons' widths are on average 12.5% of their frequencies, and would be 6.2% without four-phonon scattering. Four-phonon collisions make 43% of the scattering of those that carry the heat.", "Half of the heat is carried by phonons below 78 cm⁻¹, and nine tenths below 946, in a spectrum that reaches 1240 and whose widest gap runs from 764 to 923. Half is carried by free paths of over 0.82 nm, in modes that hold 2.0% of the heat capacity. Half is carried by phonons that are faster than 2.2 km/s, and half by those that live longer than 0.42 ps. These medians follow whichever modes still carry the heat, so more scattering can raise them.", "By frequency, in steps of 200 cm⁻¹ from zero, the shares of the heat are 69, 10, 7, 1, 7 and 4%, with 1% above 1200. By branch, counted from the lowest at each wavevector, the first 6 carry 9, 21, 18, 5, 4 and 2%, and the other 60 together 41%.", "These are the 8 modes with the largest shares of the heat on this mesh of 315 wavevectors, each with its number of equivalent wavevectors, its frequency, speed and lifetime, and their joint share: branch 3 at q = (1/7, 0, 0), ×2, 38 cm⁻¹, 5.2 km/s, 2.6 ps, 3.9%; branch 2 at q = (0, 1/9, 1/5), ×4, 35 cm⁻¹, 3.9 km/s, 2.1 ps, 3.3%; branch 3 at q = (0, 1/9, 0), ×2, 28 cm⁻¹, 4.2 km/s, 2.2 ps, 2.3%; branch 2 at q = (1/7, 1/9, 0), ×4, 26 cm⁻¹, 2.6 km/s, 3.3 ps, 2.1%; branch 2 at q = (0, 0, 1/5), ×2, 19 cm⁻¹, 2.2 km/s, 6.7 ps, 2.0%; branch 2 at q = (1/7, 0, 0), ×2, 27 cm⁻¹, 3.7 km/s, 2.0 ps, 1.6%; branch 2 at q = (1/7, 0, −1/5), ×2, 30 cm⁻¹, 3.4 km/s, 2.0 ps, 1.5%; branch 2 at q = (1/7, 1/9, −1/5), ×4, 34 cm⁻¹, 2.5 km/s, 2.2 ps, 1.4%. The modes nearest Γ also stand for the longer waves that the mesh misses, so their shares, and those of the lowest frequencies, depend on the mesh. The four-phonon rates are sampled at random, so the lifetime and share of a mode that is scattered mostly that way can be far off.", "It would be 30% higher without four-phonon scattering, the same with one isotope of each element, and the same by relaxation times, which treat every collision as resisting the flow. Tunnelling between modes gives 72% of it, or 0.68 W/(m K), which is left out of the shares of the heat above. Our own correction for the longest sound waves, which phono3py's mesh samples poorly, gives 3% of the conductivity. In grains of 100 nm, whose walls scatter every phonon, it is 0.94 W/(m K), or 99% as much. That includes 0.68 W/(m K) of tunnelling, which was calculated again with the walls' scattering added to the modes' widths. Of the heat in those grains, tunnelling aside, half is carried below 80 cm⁻¹ and nine tenths below 946, and the lowest three branches carry 46%. With tunnelling, the conductivity within such a grain is 1.05 W/(m K) along a, 0.90 along b and 0.93 along c. Tunnelling isn't calculated again for the mean values without four-phonon scattering and with one isotope of each element, but is held at 0.68 W/(m K).", "By the fitted force constants, the lowest optical mode at Γ is 55 cm⁻¹, moving the atoms mostly along b, with 49% of its kinetic energy on O (15% on O1 and 14% on O2), 33% on Y and 16% on P; and the lowest mode of the waves that double the cell, at q = (0, 0, 1/2), is 28 cm⁻¹, moving the atoms mostly along b, with 38% of its kinetic energy on O (10% on O1), 34% on Y and 18% on P. Under 40 cm⁻¹ the fit can be off by tens of cm⁻¹, and can hide a weak instability. A mode can be low because its atoms are heavy, so these shares needn't show which atom is held most loosely.", "At 600 K its phonons are strongly damped. Heat then also shifts their frequencies, which is left out, and can change the value by a third or more. The widths and the four-phonon share may be too high, and the conductivity too low, since the crystal has stiff bonds, with phonons up to 1240 cm⁻¹, and where such bonds swing, as in a molecular ion, this method can overstate four-phonon scattering.", "A separate calculation of its harmonic spectrum, by frozen waves, found no imaginary mode at its own wavevectors."]}, "run_times": {"this_property": ["Drawing of randomly displaced supercells: 5 s on 4 vCPUs (AMD EPYC).", "r²SCAN single point, 126 runs: from 7 s (66 atoms, 6 k-points) to 23 s (110 atoms, 6 k-points) on 16 vCPUs (AMD EPYC), summing to 24 min.", "r²SCAN single point, 20 runs: from 18 s (88 atoms, 2 k-points) to 21 s (66 atoms, 4 k-points) on 4 vCPUs (AMD EPYC), summing to 6.8 min.", "r²SCAN DFPT permittivity and Born charges with their ground state (22 atoms, 36 k-points, further k-points of its own for the field's response): 62 s on 4 vCPUs (Intel Xeon Platinum 8488C).", "phono3py and FourPhonon, phonon Boltzmann transport with three-phonon scattering and randomly sampled four-phonon processes, after a fit of force constants to given forces (22 atoms, 315 three-phonon q-points): 15 min on 16 vCPUs (AMD EPYC).", "Together these used 11 vCPU-hours."]}}